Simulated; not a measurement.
{"film": "NiSi", "face": "NiSi(111)", "precursor": "Ni(CH2CHCH2)2", "co_reactants": ["SiH4"], "about": "A calculated cycle of thermal atomic layer deposition (ALD), in growth on one face of the film itself, so it says nothing of nucleation on another material. Its values are calculated, and use a measurement only where they say so. The precursor and the process may never have been tried, and volatility wasn't calculated. * marks an adsorbed species, (g) a gas and (s) a solid. Formulas show which atoms are joined, and no multiple bonds.", "caveat": "In rev-vdW-DF2's tests of this slab with Cl, CO and an adatom, a finer k-mesh than the energies' moved an energy of adsorption by up to 0.01 eV (0.8%), a wider cell (where the site was the same) by 0.009 eV (0.7%), and more held layers by 0.03 eV (2.3%), where the percentages are of those energies' mean size.", "series": ["Thermal ALD on NiSi(111) with SiH4, in which the metal's precursor changes", "Thermal ALD on NiSi(111) from Ni(CH2CHCH2)2, in which the co-reactant changes", "Thermal ALD from Ni(CH2CHCH2)2 and SiH4, in which the film or its face changes"], "conditions": "Ni(CH2CHCH2)2 at 10 Pa for 2 s, then SiH4 at 100 Pa for 10 s, each followed by 5 s in vacuum.", "method": {"slab": "The slab was cut from the crystal at rev-vdW-DF2's lattice (a = 5.156, b = 3.364, c = 5.600 Å), and is 8.2 Å thick, with its lowest 57% of atoms held and Ni and Si outermost. In rev-vdW-DF2 it had the lowest surface energy, by only 1 to 3%, of 39 endings of 9 low-index faces that aren't polar, each in its smallest cell, at chemical potentials midway between those of the film's equilibria with its two neighbouring solids.", "dft": "Plane-wave PAW DFT in our DFT code. Each adsorbed fragment and each step was calculated alone on a slab about 11 to 14 Å wide. Learned potentials proposed poses and paths, and rev-vdW-DF2 gave the structures and the adsorbates' harmonic vibrations. r²SCAN+rVV10, optB88-vdW and RPBE are single points on those. optB88-vdW is close kin to rev-vdW-DF2, so their agreement shows little. RPBE has no dispersion, and can leave a molecule unbound on those structures, which acts as a false barrier to its landing, so its kinetics means little for bulky precursors.", "network": "The steps were listed by rule: the loss of each ligand, the scissions of small fragments, chosen transfers of H and of ligands, and the ways to volatile products. A step outside that list may be faster. A metal complex or silane that any of our cycles doses is taken only in the pose in which it lands, even where a step makes it on the face. Some have a form that is lower by 0.2 to about 2 eV, so such a step can be far too slow. A larger ligand breaks down only by the one or two routes that a rough search with the learned potential PET-MAD found easiest, and takes H in one order. That choice matters: for one Ru precursor, adding other cycles' carbon fragments cut the growth 7 to 600 times, and the precursor's own deposition thousands of times.", "rates": "Harmonic transition-state theory, on the adsorbates' own modes less a saddle's lowest, with those under 50 cm⁻¹ raised to that, and ideal gases with their full entropy. There's no tunnelling, and equivalent paths count once. Diffusion and a molecule's landing in its adsorbed state are assumed to have no barrier. An atom joins or leaves a solid, with no barrier, as a bare adatom. On a flat face a lone one usually lies well above the solid, so the last ligand may leave more easily at a real step or island. A metal atom can also do so with one of the face's O, as at a kink, and in a further run with one halogen. Either can give etching, which may or may not be real. Where DFT's layers of a compound film's own elements, or of Al or Zn, gather into islands, atoms also pass straight between those and the solids, which can speed etching as well as growth, though a step's values are a lone adatom's. Other atoms first have to leave theirs.", "simulation": "Our own mean-field rate equations, with 15 sites a nm² and nothing fitted to measurements, ran from the clean face for up to 100 cycles. Residues can go on building up for thousands, so even a growth that isn't marked as still changing may later fall, or stop. By-products never return, one with a metal, Si or B but no C or H leaves no faster than its vapour pressure in that functional allows (where it isn't also a reactant, and the calculated solids and 100 Pa of O2 can make it up; RPBE's is often many powers of ten above the others', and can give false etching), and the face keeps its structure. In a cycle, residues stay on top and block the face, and a solid that their chemical potentials favour is only noted. The precursor was also run by itself, on the steps that all its cycles on this face share, and once more with its metal's carbides, nitrides, oxides and phosphides free to grow and one atomic layer of the film within reach. Any carbon of its own can also become graphite, with no barrier, in a third such run, and in no other. In those three its own O, and its N except on a nitride, are crowded as its other fragments are. No other solid has a surface of its own, so the model can miss the growth of an oxide that ends a real window. The cycles ended sooner only where they repeated exactly, or were very slow to integrate. Any others are marked as still changing if their deposit varied by over 5% plus 0.005 atoms a nm² in the last 30, unless they swing. A swing's mean can depend on the time steps. The metal and each calculated compound of the film's two elements can grow, with no barrier to nucleation or to mixing, though a bare metal atom reaches a compound only through its pure solid, and one atomic layer of the earlier film can react in each cycle, or in the whole of a reactant's run by itself. Many windows rest on that depth. Si or B that nothing takes up stays adsorbed, so its dose limits itself by assumption. Bare foreign adatoms that are under 1e-20 a site name no solid, unless the face also holds islands of them, or bare carbon chains.", "crowding": "A fragment's binding weakens as in DFT's layers of it, or of one with the same two or more atoms other than H, and steeply beyond the densest, which a small cell can make too sharp for a large ligand. Any other, and NH3, is raised by the layer's spreading pressure times its van der Waals footprint, and if it's volatile by at most its binding. Any attraction in DFT's layers is left out, unless single atoms gather into islands. A gas with a calculated vapour pressure counts as volatile above 1e-4 Pa, a sharp switch that can itself start or stop the growth. Only this cycle's own layers lend their curves, so another cycle on this face may crowd the same fragment differently. A molecule that may lie on top of the layer takes almost no room, so one that evaporates slowly can pile up past a layer. A metal complex's saddle is raised as its reactants are, and any other by the mean of its two sides. There are no hydrogen bonds between unlike species, so NH3 and H2O are hindered too much. In 5678 of our rev-vdW-DF2 calculations of a fragment or a saddle in a layer of another, made after this rule was chosen, the mean rise was 0.52 eV, and 0.80 eV by this rule, whose mean error was 0.50 eV (77% of the rises' mean size). 40% of those layers were of O, CO, Cl or F, and 75% on pure metals. A full layer can jam, since a step's products need their whole size in it, which can give a false lack of growth. Growth can be very sensitive to those sizes: making one residue 7% smaller cut one cycle's a hundredfold, and giving fragments that differ only in H their own sizes, in place of one, moved some onsets by over 200 K, in several functionals alike. The model also assumes that H crowds only H, that bare metal atoms crowd only each other, that a co-reactant's own O, N, halogen, Si, B, Al or Zn species crowd only each other (but for O beside a halide or oxide precursor), and that all the rest crowd each other. In DFT's layers those groups do crowd each other. The assumption stands in for a real layer's defects and for reactions on top of it, so the groups' amounts can add up to more than a real face holds. One further run has a single group. Where a layer was calculated in two cells, and its lone fragment binds more strongly in the wider one than in the narrower, that gain is left out, as is any smaller repulsion."}, "checks_against_measurements": ["This model missed our pass mark against published processes (70% of each outcome right, and temperatures within 50 K, better than guessing their median and 75% in order). So did an earlier version, whose cases guided its changes. It ran at its own doses, on flat faces, and is fitted to no case, but wasn't built blind to any. Growth counted, self-limited or not, at any temperature that the paper tried, unless one foreign solid stayed favoured. The figures are rev-vdW-DF2's. Its new cases are too few for a pass. Of 6 processes that grew the metal, it grew it in 3, but all of those are just old cases with one more dose. In 6 that grew an oxide or a nitride, it grew no metal, but nothing else either. For 7 precursors, its temperatures of decomposition were a mean 219 K from the published ones (42% of the absolute temperature; +162 K with its sign), or 120 K (23%; +40 K) if their carbon can become graphite, against 85 K for guessing their median. Many of the published ones are only upper bounds, and one is disputed. On the old cases, which are no test of the changes, it grew the metal in 19 of the 24 that did (RPBE in 4, and rev-vdW-DF2 in 2 if every adsorbate crowds every other), and wrongly in 3 of the 11 that didn't. It was off by 78 K (16%; +58 K) in 18 lowest reported temperatures of growth, against 47 K for guessing, and by 267 K (50%; +255 K) in 8 of decomposition, or 126 K (24%; +37 K) with graphite, against 86 K. Temperatures outside 50 to 650 °C count as those ends, and without graphite 9 of the 15 precursors didn't decompose below 650 °C. Most of the processes that grew the metal burn the ligands of Ru, Rh or Ir, and none confirms the model's growth from a chloride, or of a silicide or an aluminide.", "Against the tabulated enthalpies of 26 whole reactions of 12 precursors (halides, carbonyls and RuO₄), for each molecule of precursor, the mean absolute error was 1.57 eV (47% of the mean size) in rev-vdW-DF2, 1.59 (47%) in r²SCAN+rVV10, 1.94 (57%) in optB88-vdW and 1.76 (52%) in RPBE. Every one was too far uphill in every method, so the methods' spread doesn't show this error. VASP repeated three of them in all but RPBE, and was a further 0.05 to 0.36 eV uphill (2% to 13% of the error). In rev-vdW-DF2, 93 differences between them of over 0.3 eV (5.1 on average) were 15% off, and 95% had the right sign. So rev-vdW-DF2 missed our pass mark (0.5 eV and 15%). For 3 that burn two precursors' ligands, the mean absolute error was 5.53 eV (8.9% of the mean size) in rev-vdW-DF2, 4.46 (7.1%) in r²SCAN+rVV10, 5.67 (9.1%) in optB88-vdW and 4.88 (7.8%) in RPBE. So rev-vdW-DF2 missed our pass mark (the same).", "Against 15 barriers of small molecules on Ru, Rh, Ir and NiAl, derived from measurements (three are those of functionals that match molecular beams, one of them RPBE), the mean absolute error was 0.41 eV (46% of the mean size) in rev-vdW-DF2, 0.50 (55%) in r²SCAN+rVV10, 0.35 (39%) in optB88-vdW and 0.16 (18%) in RPBE. On average rev-vdW-DF2 put the 7 from the gas 0.56 eV (77%) too low, the 5 splittings on the surface 0.29 eV (31%) too low and the 3 recombinations 0.28 eV (22%) too high. In rev-vdW-DF2, 29 differences between them of over 0.2 eV (0.87 on average) were 58% off, and 86% had the right sign. So rev-vdW-DF2 missed our pass mark (0.2 eV and 25%, with differences under 50% off and 85% right in sign). RPBE met it. Trends between faces are barely tested. No measured case had a halogen, a precursor or a large ligand, or was on Mo or a silicide.", "Against 9 binding energies of H, O and small molecules on Ru, Rh and Ir, derived from measurements, the mean absolute error was 0.33 eV (29% of the mean size) in rev-vdW-DF2, 0.49 (43%) in r²SCAN+rVV10, 0.33 (29%) in optB88-vdW and 0.29 (25%) in RPBE. In rev-vdW-DF2, all of them were too strong. RPBE's error is mostly that of NH₃ and two alkanes, which it binds too weakly or not at all. In rev-vdW-DF2, 7 differences between them of over 0.2 eV (0.61 on average) were 25% off, and 100% had the right sign. So rev-vdW-DF2 missed our pass mark (0.2 eV and 25%, with differences under 50% off and 85% right in sign). Trends between faces are barely tested. No measured case had a halogen, a precursor or a large ligand, or was on Mo or a compound."], "this_network": {"fragments": 37, "steps": {"with a saddle": 52}, "layers": 11}, "how_steps_are_given": "Each functional's list is the reaction energy and the barrier (electronic, in eV), and log10 of the rate constant per second at 200, 300 and 400 °C. All are for the bare face, and count from reactants that lie apart, so crowding changes them. A rate is the constant times each reactant's coverage, and a landing's is for one site at its dose's pressure. The bonds and the prefactor are rev-vdW-DF2's, and the prefactor goes with the electronic barrier at 300 °C. The lists of fastest steps rank only scissions, chosen transfers and desorption, and not additions or most other reverse steps, which may be faster.", "cycle": {"simulation": "rev-vdW-DF2's at 300 °C", "outcome": "growth, off the film's composition, with solid C favoured; the deposit rises steeply with a longer dose of Ni(CH2CHCH2)2, to several layers", "its last cycle's balance for each Ni atom, to two figures, without traces but with side reactions, which an endless supply of gas can make huge": "Ni(CH2CHCH2)2(g) + 2 SiH4(g) → NiSi2(s) + 3 C2H2(g) + 6 H2(g)", "route": "One closed route along that cycle's net flows, for one unit of NiSi2. Others run beside it, so its net reaction needn't be the balance.", "net": {"reaction": "Ni(CH2CHCH2)2(g) + 2 SiH4(g) → NiSi2(s) + 3 C2H2(g) + 6 H2(g)", "electronic energy, and free energy at 200, 300 and 400 °C with each gas at 1 bar, in eV": {"rev-vdW-DF2": [4.76, 0.39, -0.38, -1.16], "r²SCAN+rVV10": [5.23, 0.85, 0.08, -0.7], "optB88-vdW": [4.91, 0.53, -0.23, -1.02], "RPBE": [4.89, 0.52, -0.25, -1.03]}, "agreement": "The functionals disagree on the sign at 300 °C, where they differ by up to 0.46 eV, or 196% of its mean size.", "by_other_methods": {"about": "Enthalpy at 298 K, partly from measurement. The gases and the solid's free atoms are in each method, in Gaussians, with rev-vdW-DF2's vibrations. The atoms condense by their elements' measured enthalpies of sublimation (CRC Handbook, 2000), and a compound forms from its elements in rev-vdW-DF2. It has no spin–orbit coupling, whose lowering of a heavy atom would put deposition further downhill. No rate or simulation uses it. Against the tabulated enthalpies of 12 reductions of gaseous halides and oxides by H₂, the mean absolute error was 0.46 eV (20% of the mean size) in ωB97M-V, 0.55 (23%) in ωB97M(2) and 0.35 (15%) in CCSD(T). So ωB97M-V missed our pass mark (0.5 eV and 15%). On the 26 reactions by which the slabs' methods were checked, the mean absolute error was 0.72 eV (21% of the mean size) in ωB97M-V, 0.85 (25%) in ωB97M(2) and 0.32 (9.4%) in CCSD(T). On the 3 that burn ligands, the mean absolute error was 1.68 eV (2.7% of the mean size) in ωB97M-V, 1.68 (2.7%) in ωB97M(2) and 0.32 (2.1%) in CCSD(T) (on the 1 that gave a value). No scored case had Rh or Ir. The double hybrid ωB97M(2) can break down on Ni and Co complexes: it gives 4.0 eV for Ni(CO)4 → Ni + 4 CO, over twice CCSD(T)'s 1.9. No scored case had Co.", "enthalpy_at_25_°C_eV": {"CCSD(T)": 3.74, "ωB97M-V": 3.42, "ωB97M(2)": 5.02}}}, "doses": [{"dose": "Ni(CH2CHCH2)2", "sum": "Ni(CH2CHCH2)2(g) + 2 Si* → NiSi2(s) + 3 C2H2(g) + 2 H2(g)", "steps": [{"step": "Ni(CH2CHCH2)2(g) → Ni(CH2CHCH2)2*", "rev-vdW-DF2": [-3.2, 0.0, 3.8, 3.8, 3.8], "r²SCAN+rVV10": [-3.56, 0.0, 3.8, 3.8, 3.8], "optB88-vdW": [-3.25, 0.0, 3.8, 3.8, 3.8], "RPBE": [-1.78, 0.0, 3.8, 3.8, 3.8]}, {"step": "Ni(CH2CHCH2)2* → Ni(CH2CHCH2)* + CH2CHCH2*", "rev-vdW-DF2": [-1.67, 0.6, 6.6, 7.7, 8.4], "r²SCAN+rVV10": [-1.85, 0.63, 6.3, 7.4, 8.1], "optB88-vdW": [-1.61, 0.67, 5.8, 7.0, 7.8], "RPBE": [-1.55, 0.82, 4.3, 5.7, 6.7], "bonds_at_the_saddle": "Ni–C 2.45 Å", "log10_prefactor": 12.9}, {"step": "Ni(CH2CHCH2)* → Ni* + CH2CHCH2*", "rev-vdW-DF2": [-0.61, 0.9, 2.8, 4.4, 5.6], "r²SCAN+rVV10": [-0.73, 0.92, 2.5, 4.3, 5.5], "optB88-vdW": [-0.56, 0.96, 2.1, 3.9, 5.2], "RPBE": [-0.5, 1.05, 1.2, 3.1, 4.5], "bonds_at_the_saddle": "Ni–C 3.09 Å", "log10_prefactor": 12.3}, {"step": "CH2CHCH2* → CH2CHCH* + H*", "times": "2", "rev-vdW-DF2": [0.37, 1.31, 1.2, 3.3, 4.8], "r²SCAN+rVV10": [0.28, 1.34, 0.8, 3.0, 4.6], "optB88-vdW": [0.37, 1.38, 0.4, 2.6, 4.2], "RPBE": [0.34, 1.39, 0.3, 2.6, 4.2], "bonds_at_the_saddle": "C–H 1.76 Å", "log10_prefactor": 14.8}, {"step": "CH2CHCH* → CHCHCH* + H*", "times": "2", "rev-vdW-DF2": [-0.31, 0.84, 5.8, 7.1, 8.0], "r²SCAN+rVV10": [-0.37, 0.89, 5.2, 6.6, 7.6], "optB88-vdW": [-0.37, 0.87, 5.4, 6.8, 7.7], "RPBE": [-0.31, 0.9, 5.1, 6.5, 7.5], "bonds_at_the_saddle": "C–H 1.58 Å", "log10_prefactor": 14.4}, {"step": "CHCHCH* → C2H2* + CH*", "times": "2", "rev-vdW-DF2": [0.18, 1.6, -3.5, -0.6, 1.4], "r²SCAN+rVV10": [0.06, 1.6, -3.4, -0.6, 1.4], "optB88-vdW": [0.27, 1.67, -4.2, -1.2, 0.9], "RPBE": [0.25, 1.78, -5.3, -2.2, 0.1], "bonds_at_the_saddle": "C–C 2.24 Å", "log10_prefactor": 13.5}, {"step": "2 CH* → C2H2*", "rev-vdW-DF2": [-0.19, 1.48, -3.1, -0.3, 1.6], "r²SCAN+rVV10": [-0.15, 1.59, -4.2, -1.2, 0.9], "optB88-vdW": [-0.2, 1.5, -3.3, -0.5, 1.5], "RPBE": [-0.3, 1.45, -2.7, 0.0, 1.9], "bonds_at_the_saddle": "C–C 2.11 Å", "log10_prefactor": 12.7}, {"step": "C2H2* → C2H2(g)", "times": "3", "rev-vdW-DF2": [2.81, 2.81, -11.8, -6.8, -3.2], "r²SCAN+rVV10": [3.17, 3.17, -15.7, -9.9, -5.9], "optB88-vdW": [2.72, 2.72, -10.8, -5.9, -2.5], "RPBE": [2.24, 2.24, -5.7, -1.7, 1.1], "log10_prefactor": 18.0}, {"step": "2 H* → H2*", "times": "2", "rev-vdW-DF2": [1.15, 1.33, -0.4, 2.0, 3.7], "r²SCAN+rVV10": [1.43, 1.52, -2.3, 0.4, 2.3], "optB88-vdW": [1.15, 1.39, -1.0, 1.5, 3.2], "RPBE": [1.08, 1.35, -0.6, 1.8, 3.5], "bonds_at_the_saddle": "H–H 0.88 Å", "log10_prefactor": 13.7}, {"step": "H2* → H2(g)", "times": "2", "rev-vdW-DF2": [0.07, 0.07, 10.9, 10.9, 10.8], "r²SCAN+rVV10": [0.06, 0.06, 11.0, 11.0, 10.9], "optB88-vdW": [0.08, 0.08, 10.7, 10.7, 10.7], "RPBE": [-0.02, 0.0, 11.8, 11.6, 11.4], "log10_prefactor": 11.5}, {"step": "Ni* → Ni(s)", "reaction_energy_eV": {"rev-vdW-DF2": 0.51, "r²SCAN+rVV10": 0.51, "optB88-vdW": 0.49, "RPBE": 0.59}}, {"step": "1/2 Ni(s) + Si* → 1/2 NiSi2(s)", "times": "2", "reaction_energy_eV": {"rev-vdW-DF2": -0.02, "r²SCAN+rVV10": 0.07, "optB88-vdW": -0.04, "RPBE": 0.0}}]}, {"dose": "SiH4", "sum": "2 SiH4(g) → 4 H2(g) + 2 Si*", "steps": [{"step": "SiH4(g) → SiH4*", "times": "2", "rev-vdW-DF2": [-0.27, 0.0, 5.2, 5.1, 5.1], "r²SCAN+rVV10": [-0.28, 0.0, 5.2, 5.1, 5.1], "optB88-vdW": [-0.31, 0.0, 5.2, 5.1, 5.1], "RPBE": [0.13, 0.13, 2.6, 3.0, 3.4]}, {"step": "SiH4* → SiH3* + H*", "times": "2", "rev-vdW-DF2": [-1.21, 0.2, 9.3, 9.7, 9.9], "r²SCAN+rVV10": [-1.43, 0.15, 9.8, 10.1, 10.3], "optB88-vdW": [-1.19, 0.25, 8.8, 9.2, 9.5], "RPBE": [-1.19, 0.25, 8.8, 9.2, 9.5], "bonds_at_the_saddle": "Si–H 1.55 Å", "log10_prefactor": 11.4}, {"step": "SiH3* → SiH2* + H*", "times": "2", "rev-vdW-DF2": [-0.44, 0.41, 8.4, 9.1, 9.5], "r²SCAN+rVV10": [-0.56, 0.31, 9.4, 9.9, 10.3], "optB88-vdW": [-0.39, 0.54, 7.0, 7.9, 8.6], "RPBE": [-0.4, 0.5, 7.4, 8.2, 8.8], "bonds_at_the_saddle": "Si–H 2.18 Å", "log10_prefactor": 12.6}, {"step": "SiH2* → SiH* + H*", "times": "2", "rev-vdW-DF2": [-0.92, 0.3, 9.6, 10.0, 10.4], "r²SCAN+rVV10": [-1.16, 0.25, 10.1, 10.5, 10.8], "optB88-vdW": [-0.81, 0.41, 8.3, 9.0, 9.5], "RPBE": [-0.87, 0.34, 9.1, 9.6, 10.0], "bonds_at_the_saddle": "Si–H 1.81 Å", "log10_prefactor": 12.7}, {"step": "SiH* → Si* + H*", "times": "2", "rev-vdW-DF2": [-0.28, 0.56, 7.5, 8.5, 9.2], "r²SCAN+rVV10": [-0.32, 0.56, 7.5, 8.5, 9.2], "optB88-vdW": [-0.27, 0.62, 6.9, 8.0, 8.8], "RPBE": [-0.26, 0.6, 7.1, 8.2, 8.9], "bonds_at_the_saddle": "Si–H 2.02 Å", "log10_prefactor": 13.5}, {"step": "2 H* → H2*", "times": "4", "values": "as above"}, {"step": "H2* → H2(g)", "times": "4", "values": "as above"}]}]}, "competing_reactions": {"fastest_steps_of_each_reactant_and_ligand": {"Ni(CH2CHCH2)2*": [{"step": "Ni(CH2CHCH2)2* → Ni(CH2CHCH2)* + CH2CHCH2*", "values": "as above"}, {"step": "Ni(CH2CHCH2)2* → Ni(CH2CHCH2)(CH2CHCH)* + H*", "rev-vdW-DF2": [-0.7, 1.21, 1.9, 3.8, 5.2], "r²SCAN+rVV10": [-0.88, 1.24, 1.6, 3.6, 5.0], "optB88-vdW": [-0.68, 1.21, 1.9, 3.8, 5.2], "RPBE": [-0.64, 1.26, 1.4, 3.4, 4.9], "bonds_at_the_saddle": "C–H 1.66 Å", "log10_prefactor": 14.5}, {"step": "Ni(CH2CHCH2)2* + H* → Ni(CH2CHCH2)* + CH3CHCH2*", "rev-vdW-DF2": [-1.08, 1.5, -2.4, 0.4, 2.3], "r²SCAN+rVV10": [-1.1, 1.76, -5.1, -1.9, 0.4], "optB88-vdW": [-1.05, 1.55, -2.9, 0.0, 2.0], "RPBE": [-1.13, 1.68, -4.3, -1.2, 0.9], "bonds_at_the_saddle": "Ni–C 2.15 Å, C–H 1.85 Å", "log10_prefactor": 13.6}, {"step": "Ni(CH2CHCH2)2* → Ni(CH2CHCH2)2(g)", "rev-vdW-DF2": [3.2, 3.2, -15.1, -9.3, -5.3], "r²SCAN+rVV10": [3.56, 3.56, -18.9, -12.4, -7.9], "optB88-vdW": [3.25, 3.25, -15.6, -9.7, -5.6], "RPBE": [1.78, 1.78, 0.0, 3.2, 5.3], "log10_prefactor": 18.9}], "SiH4*": [{"step": "SiH4* → SiH4(g)", "rev-vdW-DF2": [0.27, 0.27, 11.3, 11.6, 11.8], "r²SCAN+rVV10": [0.28, 0.28, 11.2, 11.5, 11.7], "optB88-vdW": [0.31, 0.31, 10.9, 11.3, 11.5], "RPBE": [-0.13, 0.0, 13.0, 13.1, 13.1], "log10_prefactor": 14.0}, {"step": "SiH4* → SiH3* + H*", "values": "as above"}], "CH2CHCH2*": [{"step": "CH2CHCH2* → CH2CHCH* + H*", "values": "as above"}]}, "the_precursor_alone": {"about": "One dose and purge of the precursor on the clean face at 400 °C, in rev-vdW-DF2's simulation.", "gases_given_off_less_taken_up_per_nm2": {"C2H2(g)": 67, "H2(g)": 50, "Ni(CH2CHCH2)2(g)": -24, "CH3CHCH2(g)": 0.72, "CH3(g)": 0.027}, "left_on_each_nm2": {"Ni*": 7.8, "C2*": 3.5, "C*": 0.24}, "one_of_its_routes": "Ni(CH2CHCH2)2(g) → Ni* + 3 C2H2(g) + 2 H2(g)", "steps": [{"step": "Ni(CH2CHCH2)2(g) → Ni(CH2CHCH2)2*", "values": "as above"}, {"step": "Ni(CH2CHCH2)2* → Ni(CH2CHCH2)* + CH2CHCH2*", "values": "as above"}, {"step": "Ni(CH2CHCH2)* → Ni(CH2CHCH)* + H*", "rev-vdW-DF2": [-0.17, 1.23, 1.3, 3.3, 4.8], "r²SCAN+rVV10": [-0.31, 1.22, 1.5, 3.5, 4.9], "optB88-vdW": [-0.14, 1.3, 0.5, 2.7, 4.3], "RPBE": [-0.03, 1.38, -0.3, 2.1, 3.7], "bonds_at_the_saddle": "C–H 1.75 Å", "log10_prefactor": 14.2}, {"step": "Ni(CH2CHCH)* → Ni* + CH2CHCH*", "rev-vdW-DF2": [-0.07, 0.68, 5.5, 6.7, 7.6], "r²SCAN+rVV10": [-0.13, 0.59, 6.4, 7.5, 8.3], "optB88-vdW": [-0.06, 0.73, 5.0, 6.3, 7.3], "RPBE": [-0.12, 0.74, 4.9, 6.2, 7.2], "bonds_at_the_saddle": "Ni–C 2.69 Å", "log10_prefactor": 12.8}, {"step": "CH2CHCH2* → CH2CHCH* + H*", "values": "as above"}, {"step": "CH2CHCH* → CHCHCH* + H*", "times": "2", "values": "as above"}, {"step": "CHCHCH* → C2H2* + CH*", "times": "2", "values": "as above"}, {"step": "2 CH* → C2H2*", "values": "as above"}, {"step": "C2H2* → C2H2(g)", "times": "3", "values": "as above"}, {"step": "2 H* → H2*", "times": "2", "values": "as above"}, {"step": "H2* → H2(g)", "times": "2", "values": "as above"}]}, "by_thermodynamics": {"about": "Each reactant's most favourable overall reaction by itself or with the film, whatever its rate, among the calculated solids and this network's gases, by rev-vdW-DF2's free energy at 300 °C.", "Ni(CH2CHCH2)2": {"reaction": "13 NiSi(s) + Ni(CH2CHCH2)2(g) → 7 Ni2Si(s) + 6 SiC(s) + 5 H2(g)", "electronic energy, and free energy at 200, 300 and 400 °C with each gas at 1 bar, in eV": {"rev-vdW-DF2": [-2.92, -5.7, -6.09, -6.47], "r²SCAN+rVV10": [-3.6, -6.38, -6.77, -7.15], "optB88-vdW": [-3.31, -6.09, -6.49, -6.87], "RPBE": [-0.91, -3.69, -4.08, -4.46]}, "agreement": "The functionals agree on the sign at 300 °C, where they differ by up to 2.69 eV, or 46% of its mean size."}, "SiH4": {"reaction": "NiSi(s) + SiH4(g) → NiSi2(s) + 2 H2(g)", "electronic energy, and free energy at 200, 300 and 400 °C with each gas at 1 bar, in eV": {"rev-vdW-DF2": [-0.23, -0.75, -0.85, -0.95], "r²SCAN+rVV10": [-0.29, -0.81, -0.91, -1.01], "optB88-vdW": [-0.08, -0.61, -0.7, -0.8], "RPBE": [-0.02, -0.54, -0.64, -0.74]}, "agreement": "The functionals agree on the sign at 300 °C, where they differ by up to 0.27 eV, or 35% of its mean size."}}, "decomposition_in_the_gas": {"method": "Single points in Gaussian bases in our DFT code, on PBE0-D3(BJ) structures, for the single steps that a search with the learned potential OrbMol-v2 found likeliest. Saddles have transition-state theory's rates, and bonds that break without one a ceiling, from rejoining at every collision. The rates are for 10 Pa of the vapour in 100 Pa of N2, and are forward ones alone, so less is lost where the products rejoin. Surfaces, chains and routes of several steps aren't counted, and can be far faster. Against 5 measured rates of silanes' and aluminium alkyls' eliminations at high pressure, the rates were off by a mean factor of 18.1 in ωB97M-V, 19.8 in PBE0-D3(BJ) and 86.0 in r²SCAN-D4. As free-energy barriers, in ωB97M-V, 8 differences between them of over 0.2 eV (0.68 on average) were 29% off, and 100% had the right sign. So ωB97M-V missed our pass mark (tenfold, with differences under 50% off and 85% right in sign). No transition metal's rate was checked, nor the slowing at low pressure. These rates aren't in the simulation.", "Ni(CH2CHCH2)2": {"fastest_at_400_°C": "Ni(CH2CHCH2)2 → Ni + CH2CHCH2CH2CHCH2", "doubts": ["Some of these results are doubtful; see the notes after them."], "log10 of a ceiling on the calculated channels' forward rate per second at 200, 300 and 400 °C": {"ωB97M-V": [-9.1, -4.5, -1.2], "PBE0-D3(BJ)": [-11.0, -6.0, -2.5], "r²SCAN-D4": [-18.6, -11.8, -7.0], "ωB97M(2)": [-25.7, -17.7, -12.1], "CCSD(T)": [-18.4, -12.1, -7.7]}, "notes_on_the_results": {"doubts": ["The fastest channel, Ni(CH2CHCH2)2 → Ni + CH2CHCH2CH2CHCH2, needs a change of spin, so its real rate may be lower by many powers of ten.", "ωB97M-V's energy of Ni(CH2CHCH2)2 → Ni + CH2CHCH2CH2CHCH2 is 84 kJ/mol below CCSD(T)'s 334 (both electronic), so the main value is unsure.", "The energy of Ni(CH2CHCH2)2 → Ni + CH2CHCH2CH2CHCH2 by ωB97M(2) lies 66 kJ/mol outside the other functionals' 250 to 357 (all electronic). Either side may be wrong."]}}, "SiH4": {"fastest_at_400_°C": "SiH4 → SiH2 + H2", "doubts": ["This molecule is one of the check's. At 837 °C and high pressure, ωB97M-V's rate for single molecules is 7.4 times too slow."], "log10 of the calculated channels' forward rate per second at 200, 300 and 400 °C": {"ωB97M-V": [-13.9, -9.4, -6.3], "PBE0-D3(BJ)": [-14.8, -10.2, -6.9], "r²SCAN-D4": [-15.2, -10.5, -7.2], "ωB97M(2)": [-14.9, -10.2, -7.0], "CCSD(T)": [-14.4, -9.8, -6.7]}}}}, "simulated_growth": {"about": "Simulated every 25 °C. Growth is the metal's atoms a nm² in the last cycle, and counts from 0.15. It's unlimited, as in chemical vapour deposition, if it's over 30 or if a dose of the precursor by itself still deposits over a quarter as much after 200 to 1,900 s of it, on the shared steps, which lack any traps or routes that this cycle's add. That deposit may then still be changing, by tenfold or more. What one reactant deposits otherwise is named at about that share, and etching is a net loss of the metal. Such rates assume an endless supply of gas. Self-limited growth needn't be saturated, since the cycle may clear the residues that stop a reactant by itself. A window is where growth is self-limited, the metal's share of the deposit is within 9 at.% of the film's, the precursor doesn't go on depositing with its residues, and no foreign solid is named. One is named only if it's favoured at the end of every dose (in unlimited growth, of the precursor's), among the elements and the incomplete set of compounds, nearly all binary, that were calculated. The face also has to hold over one atom a nm² of each of its foreign elements, even if only in whole ligands, so a solid may be favoured within a window too. Of several, the one that gains most for each of its atoms is named, though another may be more stable. Wherever growth passed those tests as self-limited, up to five cycles were also run with the precursor's dose 100 times as long, and likewise with that of any co-reactant with Al or Zn. The precursor's part of a deposit is its metal, and that co-reactant's is all the rest. Unless that part was then under 4.5 atoms a nm², or under 7.5 times the usual growth, whole runs followed with the dose 10 and 100 times as long, and one that swings gives its mean. A rise from one length to the next is steep if each usual dose's length adds over 0.15 atoms a nm², and over a quarter of the usual growth. Growth doesn't count as self-limited where that part passes 45 atoms a nm² (80 for the precursor on a metal, with a co-reactant of Si or B, or with one of Al or Zn where the precursor alone deposits under 0.15) with or after a steep rise, even if it then levels off. Where the hundredfold dose gave under 45, but over 13.5 and over 22.5 times the usual growth, a dose 1,000 times as long was run too, which counts only if its own rise is steep. All those runs start from the clean face, which a longer dose can poison sooner, so a rise can be missed. The amounts are given up to 400 °C, and not for the further runs. All four functionals put every checked deposition from a halide, a carbonyl or RuO4 too far uphill, by about half of its enthalpy's mean size, so a lack of growth, or etching, may be false even where they agree.", "doubt": "Any metal from the precursor by itself grows at this compound face's rates, though it would soon cover the face, so such growth may be false. The precursor's carbon has no sink in the model's main runs, so any that stays shuts the face, and limits the growth by assumption. A lack of deposition by the precursor alone, or a window's upper end, is therefore no sign that it's stable. In the other limit, if its carbon can also become graphite with no barrier, which may be too easy, the precursor alone first goes on depositing at 325 °C in rev-vdW-DF2. Only bare C atoms and chains become graphite, so any other fragments can jam the face, and delay that by over 100 K. Growth counts as self-limited at 350 to 375 °C in rev-vdW-DF2; 350 °C in r²SCAN+rVV10, but may not be saturated, since at up to 100 K less the deposit rises steeply with a longer dose. In rev-vdW-DF2 at 375 to 400 °C a dose converts or removes nearly all of the main solid in the one layer within reach, so with a deeper reach it might go on.", "rev-vdW-DF2": {"outcomes": {"50 to 200 °C": "no growth of NiSi, with solid C favoured", "225 °C": "self-limited growth, with solid C favoured", "250 to 275 °C": "self-limited growth, off the film's composition, with solid C favoured", "300 °C": "growth, off the film's composition, with solid C favoured; the deposit rises steeply with a longer dose of Ni(CH2CHCH2)2, to several layers", "325 °C": "growth, off the film's composition, with solid SiC favoured; the deposit rises steeply with a longer dose of Ni(CH2CHCH2)2, to several layers; the precursor by itself deposits more if its residues can form Ni3C (which is unstable to its elements at 300 °C, and so stands for an impure film)", "350 °C": "self-limited growth, off the film's composition, with solid SiC favoured; the precursor by itself deposits more if its residues can form Ni3C (which is unstable to its elements at 300 °C, and so stands for an impure film)", "375 °C": "self-limited growth, off the film's composition, with solid C favoured; a dose converts or removes nearly all of the main solid within reach, so the amounts may depend on that assumed depth; the precursor by itself deposits more if its residues can form Ni3C (which is unstable to its elements at 300 °C, and so stands for an impure film)", "400 to 525 °C": "unlimited growth, off the film's composition, with solid C favoured; a dose converts or removes nearly all of the main solid within reach, so the amounts may depend on that assumed depth; the precursor by itself deposits more if its residues can form Ni3C (which is unstable to its elements at 300 °C, and so stands for an impure film)", "550 to 600 °C": "unlimited growth, off the film's composition, with solid C favoured; the precursor by itself deposits more if its residues can form Ni3C (which is unstable to its elements at 300 °C, and so stands for an impure film)", "625 to 650 °C": "unlimited growth, with solid C favoured; the precursor by itself deposits more if its residues can form Ni3C (which is unstable to its elements at 300 °C, and so stands for an impure film)"}, "°C": [100, 150, 200, 250, 300, 350, 400], "Ni in a cycle": [0, 0, 0.043, 0.39, 2.7, 13, 48], "Si in a cycle": [0, 0.018, 0.043, 0.77, 5.4, 26, 96], "Ni from the precursor alone, with no sink for its carbon": [0, 0, 0, 0.03, 0.052, 0.97, 3.9], "the same if its residues can form solids": [0, 0, 0, 0.029, 0.52, 7.7, 51], "Ni from the precursor alone, if its residues can form solids, and its carbon graphite, with no barrier": [0, 0, 0, 0.029, 0.058, 1.5, 4.6], "atoms a nm² in a cycle with longer doses of Ni(CH2CHCH2)2": {"250 °C": {"times as long": [1, 10, 100], "Ni": [0.39, 1.7, 12], "Si": [0.77, 3.3, 14]}, "275 °C": {"times as long": [1, 10, 100, 1000], "Ni": [0.94, 5.5, 27, 67], "Si": [1.9, 11, 55, 130]}, "300 °C": {"times as long": [1, 10, 100], "Ni": [2.7, 17, 56], "Si": [5.4, 33, 110]}, "325 °C": {"times as long": [1, 10, 100], "Ni": [6.3, 41, 76], "Si": [13, 82, 150]}}, "C left in broken ligands by its first dose": [11, 17, 19, 19, 16, 7.7, 7.3], "at_200_°C_where_the_cycles_give_no_growth": {"left_on_each_nm2": {"SiCH2CHCH2*": 3.6, "CHCHCH*": 2.7, "CH2*": 0.46, "H*": 0.45}, "most_limiting_step": "CHCHCH* → C2H2* + CH*, in the dose and purge of SiH4. Its barrier on the bare face is 1.60 eV. Made ten times faster both ways, it raises the growth a few cycles later from 0.043 to 0.12, the most of 13 tried that pile up no residue. Over the last 20 of 200 more cycles the mean growth is 0.12 with that haste, and 0.043 without."}}, "r²SCAN+rVV10": {"outcomes": {"50 °C": "no growth of NiSi", "75 to 225 °C": "no growth of NiSi, with solid C favoured", "250 to 300 °C": "self-limited growth, off the film's composition, with solid C favoured", "325 °C": "growth, off the film's composition, with solid C favoured; the deposit rises steeply with a longer dose of Ni(CH2CHCH2)2, to several layers", "350 °C": "self-limited growth, off the film's composition, with solid C favoured; a dose converts or removes nearly all of the main solid within reach, so the amounts may depend on that assumed depth", "375 to 400 °C": "unlimited growth, off the film's composition, with solid C favoured; a dose converts or removes nearly all of the main solid within reach, so the amounts may depend on that assumed depth", "425 to 525 °C": "unlimited growth, off the film's composition, with solid C favoured; a dose converts or removes nearly all of the main solid within reach, so the amounts may depend on that assumed depth; the precursor by itself deposits more if its residues can form Ni3C (which is unstable to its elements at 300 °C, and so stands for an impure film)", "550 to 625 °C": "unlimited growth, off the film's composition, with solid C favoured; the precursor by itself deposits more if its residues can form Ni3C (which is unstable to its elements at 300 °C, and so stands for an impure film)", "650 °C": "unlimited growth, with solid C favoured; the precursor by itself deposits more if its residues can form Ni3C (which is unstable to its elements at 300 °C, and so stands for an impure film)"}, "°C": [100, 150, 200, 250, 300, 350, 400], "Ni in a cycle": [0, 0, 0.034, 0.38, 2.8, 16, 47], "Si in a cycle": [0, 0, 0.021, 0.75, 5.7, 33, 94], "Ni from the precursor alone, with no sink for its carbon": [0, 0, 0.0072, 0.023, 0.046, 0.8, 2.5], "the same if its residues can form solids": [0, 0, 0.0072, 0.023, 0.03, 0.88, 8.7], "Ni from the precursor alone, if its residues can form solids, and its carbon graphite, with no barrier": [0, 0, 0.0072, 0.023, 0.029, 0.9, 3.6], "atoms a nm² in a cycle with longer doses of Ni(CH2CHCH2)2": {"275 °C": {"times as long": [1, 10, 100], "Ni": [1.1, 5.5, 16], "Si": [2.1, 11, 15]}, "300 °C": {"times as long": [1, 10, 100], "Ni": [2.8, 18, 30], "Si": [5.7, 35, 53]}, "325 °C": {"times as long": [1, 10, 100], "Ni": [7.5, 42, 66], "Si": [15, 83, 130]}}, "still_changing_in_the_last_cycle": "125 °C", "earlier_cycles_that_did_grow_where_the_last_doesn't,_if_ten_or_more": {"225 °C": 18}, "C left in broken ligands by its first dose": [11, 16, 18, 19, 17, 8.3, 8.1], "at_225_°C_where_the_cycles_give_no_growth": {"left_on_each_nm2": {"CH2*": 4.7, "SiCH2CHCH2*": 3.6, "H*": 2.6, "CHCHCH*": 1.2}, "most_limiting_step": "2 H* → H2*, in the dose and purge of SiH4. Its barrier on the bare face is 1.52 eV. Made ten times faster both ways, it raises the growth a few cycles later from 0.13 to 0.22, the most of 13 tried that pile up no residue. Over the last 20 of 200 more cycles the mean growth is 0.22 with that haste, and 0.13 without."}}, "optB88-vdW": {"outcomes": {"50 °C": "no growth of NiSi", "75 to 225 °C": "no growth of NiSi, with solid C favoured", "250 to 275 °C": "self-limited growth, off the film's composition, with solid C favoured", "300 °C": "growth, off the film's composition, with solid C favoured; the deposit rises steeply with a longer dose of Ni(CH2CHCH2)2, to several layers", "325 °C": "growth, off the film's composition, with solid C favoured; the deposit rises steeply with a longer dose of Ni(CH2CHCH2)2, to several layers; the precursor by itself deposits more if its residues can form Ni3C (which is unstable to its elements at 300 °C, and so stands for an impure film)", "350 °C": "growth, off the film's composition, with solid SiC favoured; the deposit rises steeply with a longer dose of Ni(CH2CHCH2)2, to several layers; the precursor by itself deposits more if its residues can form Ni3C (which is unstable to its elements at 300 °C, and so stands for an impure film)", "375 °C": "growth, off the film's composition, with solid C favoured; a dose converts or removes nearly all of the main solid within reach, so the amounts may depend on that assumed depth; the deposit rises steeply with a longer dose of Ni(CH2CHCH2)2, to several layers; the precursor by itself deposits more if its residues can form Ni3C (which is unstable to its elements at 300 °C, and so stands for an impure film)", "400 to 500 °C": "unlimited growth, off the film's composition, with solid C favoured; a dose converts or removes nearly all of the main solid within reach, so the amounts may depend on that assumed depth; the precursor by itself deposits more if its residues can form Ni3C (which is unstable to its elements at 300 °C, and so stands for an impure film)", "525 to 600 °C": "unlimited growth, off the film's composition, with solid C favoured; the precursor by itself deposits more if its residues can form Ni3C (which is unstable to its elements at 300 °C, and so stands for an impure film)", "625 to 650 °C": "unlimited growth, with solid C favoured; the precursor by itself deposits more if its residues can form Ni3C (which is unstable to its elements at 300 °C, and so stands for an impure film)"}, "°C": [100, 150, 200, 250, 300, 350, 400], "Ni in a cycle": [0, 0, 0.025, 0.31, 1.7, 9.1, 38], "Si in a cycle": [0, 0.0082, 0.025, 0.48, 3.5, 18, 75], "Ni from the precursor alone, with no sink for its carbon": [0, 0, 0, 0.022, 0.091, 1.1, 4.9], "the same if its residues can form solids": [0, 0, 0, 0.019, 0.1, 5.2, 32], "Ni from the precursor alone, if its residues can form solids, and its carbon graphite, with no barrier": [0, 0, 0, 0.022, 0.092, 1.2, 6.2], "atoms a nm² in a cycle with longer doses of Ni(CH2CHCH2)2": {"250 °C": {"times as long": [1, 10, 100], "Ni": [0.31, 1.1, 6.9], "Si": [0.48, 1.1, 7.1]}, "275 °C": {"times as long": [1, 10, 100, 1000], "Ni": [0.66, 3.5, 22, 44], "Si": [1.3, 6.8, 34, 80]}, "300 °C": {"times as long": [1, 10, 100], "Ni": [1.7, 10, 58], "Si": [3.5, 21, 120]}, "325 °C": {"times as long": [1, 10, 100], "Ni": [4.5, 29, 75], "Si": [9.1, 57, 150]}, "350 °C": {"times as long": [1, 10, 100], "Ni": [9.1, 58, 100], "Si": [18, 120, 210]}, "375 °C": {"times as long": [1, 10, 100], "Ni": [19, 74, 190], "Si": [37, 150, 380]}}, "still_changing_in_the_last_cycle": "125 and 200 °C", "earlier_cycles_that_did_grow_where_the_last_doesn't,_if_ten_or_more": {"225 °C": 16}, "C left in broken ligands by its first dose": [11, 14, 19, 19, 16, 7.7, 7.0], "at_225_°C_where_the_cycles_give_no_growth": {"left_on_each_nm2": {"SiCH2CHCH2*": 3.6, "CHCHCH*": 2.6, "H*": 0.64, "CH2*": 0.32}, "most_limiting_step": "CHCHCH* → C2H2* + CH*, in the dose and purge of SiH4. Its barrier on the bare face is 1.67 eV. Made ten times faster both ways, it raises the growth a few cycles later from 0.11 to 0.24, the most of 14 tried that pile up no residue. Over the last 20 of 200 more cycles the mean growth is 0.25 with that haste, and 0.11 without."}}, "RPBE": {"outcomes": {"50 °C": "no growth of NiSi", "75 to 325 °C": "no growth of NiSi, with solid C favoured", "350 °C": "self-limited growth, with solid C favoured", "375 °C": "unlimited growth, with solid C favoured", "400 °C": "unlimited growth, with solid C favoured; the precursor by itself deposits more if its residues can form Ni3C (which is unstable to its elements at 300 °C, and so stands for an impure film)", "425 to 475 °C": "unlimited growth, with solid C favoured", "500 to 550 °C": "unlimited growth, with solid C favoured; the precursor by itself deposits more if its residues can form Ni3C (which is unstable to its elements at 300 °C, and so stands for an impure film)", "575 to 625 °C": "unlimited growth, off the film's composition, with solid C favoured; the precursor by itself deposits more if its residues can form Ni3C (which is unstable to its elements at 300 °C, and so stands for an impure film)", "650 °C": "unlimited growth, with solid C favoured; the precursor by itself deposits more if its residues can form Ni3C (which is unstable to its elements at 300 °C, and so stands for an impure film)"}, "°C": [100, 150, 200, 250, 300, 350, 400], "Ni in a cycle": [0, 0, 0.018, 0, 0.018, 0.63, 1.7], "Si in a cycle": [0, 0.0072, 0.021, 0.013, 0.046, 0.63, 1.7], "Ni from the precursor alone, with no sink for its carbon": [0, 0, 0, 0, 0, 0.099, 1.4], "the same if its residues can form solids": [0, 0, 0, 0, 0, 0.11, 1.9], "Ni from the precursor alone, if its residues can form solids, and its carbon graphite, with no barrier": [0, 0, 0, 0, 0, 0.25, 3.7], "still_changing_in_the_last_cycle": "75 and 200 to 225 °C", "earlier_cycles_that_did_grow_where_the_last_doesn't,_if_ten_or_more": {"325 °C": 23}, "C left in broken ligands by its first dose": [2.5, 5.3, 9.2, 8.4, 8.1, 7.1, 1.7], "at_325_°C_where_the_cycles_give_no_growth": {"left_on_each_nm2": {"Si*": 2.6, "CHCHCH*": 2.2, "C*": 0.18, "C2*": 0.16}, "most_limiting_step": "CHCHCH* → C2H2* + CH*, in the dose and purge of SiH4. Its barrier on the bare face is 1.78 eV. Made ten times faster both ways, it raises the growth a few cycles later from 0.15 to 0.89, the most of 15 tried that pile up no residue. Over the last 20 of 200 more cycles the mean growth is 1.1 with that haste, and 0.15 without."}}, "rev-vdW-DF2, if every adsorbate crowds every other": {"50 to 100 °C": "no growth of NiSi", "125 to 275 °C": "no growth of NiSi, with solid C favoured", "300 °C": "self-limited growth, off the film's composition, with solid C favoured", "325 to 350 °C": "self-limited growth, with solid C favoured", "375 °C": "self-limited growth, off the film's composition, with solid C favoured", "400 to 450 °C": "self-limited growth, off the film's composition; a dose converts or removes nearly all of the main solid within reach, so the amounts may depend on that assumed depth", "475 to 525 °C": "unlimited growth, off the film's composition, with solid C favoured; a dose converts or removes nearly all of the main solid within reach, so the amounts may depend on that assumed depth", "550 °C": "unlimited growth, with solid C favoured; a dose converts or removes nearly all of the main solid within reach, so the amounts may depend on that assumed depth", "575 to 650 °C": "unlimited growth, off the film's composition, with solid C favoured"}}, "one_simulated_cycle": {"about": "Cycle 23 of rev-vdW-DF2's simulation at 300 °C, on each nm². Only the largest amounts are given.", "doses": [{"dose": "Ni(CH2CHCH2)2", "gases_given_off_less_taken_up": {"C2H2(g)": 5.3, "H2(g)": 3.5, "Ni(CH2CHCH2)2(g)": -2.7}, "left_after_its_purge": {"SiCH2CHCH2*": 3.0, "CHCHCH*": 2.5, "Si*": 1.5, "C*": 0.17, "H*": 0.11}, "change_in_solids": {"NiSi2(s)": 1.9, "NiSi(s)": 0.76}}, {"dose": "SiH4", "gases_given_off_less_taken_up": {"H2(g)": 13, "SiH4(g)": -5.4, "C2H2(g)": 2.8}, "left_after_its_purge": {"Si*": 7.9, "CHCHCH*": 2.5, "SiCH2CHCH2*": 1.2, "C*": 0.17, "H*": 0.095}, "change_in_solids": {"NiSi2(s)": 0.77, "NiSi(s)": -0.76}}]}, "simulated_window_up_to_400_°C": {"rev-vdW-DF2": "none", "r²SCAN+rVV10": "none", "optB88-vdW": "none", "RPBE": "none", "agreement": "No functional has one.", "rev-vdW-DF2, if every adsorbate crowds every other": "none", "self-limited growth, without the window's other conditions": {"rev-vdW-DF2": "225 to 275 and 350 to 375 °C", "r²SCAN+rVV10": "250 to 300 and 350 °C", "optB88-vdW": "250 to 275 °C", "RPBE": "350 °C"}}}